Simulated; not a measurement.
{"formula": "In2HfF6", "space_group": "C2/m", "property": "one free layer's structure and bands, and the energy to peel it off the crystal", "method": {"name": "r²SCAN+rVV10, with HSE06 for the gap that is marked so", "program": "dft", "known_error": "In our tests its exfoliation energies lay within the wide scatter of measurements for three crystals and 35% under the one measurement for a fourth, the gaps of 11 monolayers were on average a fifth narrower than tunnelling spectra give on a substrate (which itself narrows them), and the ionisation energies of three dichalcogenides were within 0.15 eV of the usual values on a substrate, so that with the narrow gaps their affinities came out 0.4 to 0.6 eV too large, while wide-gap BN's ionisation energy was 1.5 eV too small. Those tests were all without HSE06."}, "notes": ["Here k is in the reciprocal vectors of the layer's cell.", "The layer's other figures leave out spin–orbit coupling.", "The layer was relaxed with about 14 Å of vacuum between its images, keeping its symmetry, and wasn't tested for distortions or unstable vibrations. Its cell is converged to about 0.3% by its stress, with any steps made between relaxations in fixed cells.", "The space group and the ground state are the bulk crystal's, as are the sizes of the errors in the later notes, though their warnings about the method hold for the layer too.", "The remaining notes are on the crystal's structure and ground state.", "The gap of a halide in r²SCAN+rVV10 is typically 25 to 35% too narrow, by our tests."], "caution": "Some of these results are doubtful; see the notes after them.", "values": {"exfoliation_energy_meV_per_Å2": 14.1, "exfoliation_energy_meV_per_atom": 40, "layer_band_gap_eV": 3.98, "layer_gap_is_direct": false, "layer_least_direct_gap_eV": 4.31, "layer_valence_top_at": "k = (0.5, −0.5)", "layer_conduction_bottom_at": "k = (0.5, 0)", "layer_band_gap_hse06_eV": 4.53, "layer_band_gap_with_spin_orbit_eV": 3.96, "layer_ionisation_energy_eV": 6.15, "layer_electron_affinity_eV": 2.17, "layer_magnetic_order": "none", "layer_thickness_between_outermost_nuclei_Å": 4.25, "layer_strain_when_freed_percent": {"least": -0.2, "greatest": 0.3}, "layer_spacing_in_the_crystal_Å": 6.41, "shortest_contact_between_layers_Å": 3.37}, "structure": {"free_layer": {"layer_group_in_its_standard_setting": "cmmm", "cell": {"a": 5.057, "b": 5.057, "gamma": 96.51}, "columns": ["element", "x", "y", "height_Å"], "atoms": [["In", 0.5, 0.5, -2.127], ["In", 0.5, 0.5, 2.127], ["Hf", 0.0, 0.0, 0.0], ["F", 0.1853, 0.8147, -1.415], ["F", 0.8147, 0.1853, -1.415], ["F", 0.3011, 0.3011, 0.0], ["F", 0.6989, 0.6989, 0.0], ["F", 0.1853, 0.8147, 1.415], ["F", 0.8147, 0.1853, 1.415]], "relaxed_in": "r²SCAN+rVV10"}, "bulk_crystal": {"cell": {"a": 6.746, "b": 7.522, "c": 6.803, "beta": 109.48}, "sites": [["In", "4i", 0.3589, 0, 0.6681], ["Hf", "2a", 0, 0, 0], ["F", "4i", 0.3079, 0, 0.0276], ["F", "8j", 0.0498, 0.1858, 0.2201]], "relaxed_in": "r²SCAN+rVV10", "starting_structure": "a calculated one from the Alexandria database"}}, "ground_state": {"method": "r²SCAN+rVV10", "program": "dft", "energy_above_hull_meV_per_atom": 63, "magnetic_order": "none"}, "notes_on_the_results": {"notes": ["Where the edges lie is less sure than the gap, since other valleys may come close.", "In HSE06, by the DFT code, at the same positions and without spin–orbit coupling, the layer's gap is 4.53 eV, indirect by 0.34 eV. The crystal's gap in HSE06 is 3.24 eV.", "In the DFT code's r²SCAN+rVV10, the layer's gap is 3.96 eV with spin–orbit coupling and 3.98 eV without.", "The shortest contact between the crystal's layers is In–F, which may be partly a chemical bond, unlike those in the van der Waals crystals of our tests."]}, "run_times": {"this_property": ["r²SCAN+rVV10 single point, 9 runs (9 atoms): from 8 s to 13 s (both of those: 5×5×5 k-mesh) on 4 vCPUs (AMD EPYC), summing to 95 s.", "r²SCAN+rVV10 relaxation in a fixed cell, 4 runs (9 atoms, 25 k-points, cell with vacuum): from 6 s (4 steps) to 13 s (7 steps) on 16 vCPUs, summing to 39 s.", "r²SCAN+rVV10 single point with band energies, 2 runs (9 atoms, bands at 39 k-points, cell with vacuum): 6 s (25 k-points) and 9 s (24 k-points) on 16 vCPUs (AMD EPYC).", "r²SCAN+rVV10 single point with band energies, 2 runs (9 atoms, cell with vacuum): 11 s (24 k-points, bands at 19 k-points) and 12 s (25 k-points, bands at 20 k-points) on 4 vCPUs (AMD EPYC).", "HSE06 single point with band energies, 2 runs (9 atoms): 12 s (15 k-points, bands at 2 k-points, cell with vacuum) and 20 s (63 k-points, bands at 5 k-points) on 16 vCPUs (AMD EPYC).", "r²SCAN+rVV10+SOC single point with band energies (9 atoms, 16 k-points, bands at 11 k-points, cell with vacuum): 16 s on 16 vCPUs (AMD EPYC).", "Together these used 35 vCPU-minutes."]}}